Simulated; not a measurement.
{"formula": "Rb3PtO2", "space_group": "Pnnm", "property": "refractive index and optical absorption", "method": {"name": "r²SCAN+rVV10 by independent particles, moved to HSE06's gap, without excitons, local fields, phonons or spin–orbit coupling", "program": "dft", "known_error": "We have no test on magnets, and in our tests on 54 other crystals with direct gaps over 1.2 eV, it missed the refractive index measured below the gap by 3% on average."}, "notes": ["Spin–orbit coupling, which is left out, may change the gap and this spectrum.", "The onsets share the error of HSE06's gap. In our one test on a magnet of a 4d or 5d metal HSE06's gap was about 2 eV wider than the measured one, and in 44 magnetic insulators of 3d metals it missed by 0.7 eV on average.", "The remaining notes are on the crystal's structure and ground state.", "Without a U, the gap in r²SCAN+rVV10 of a compound with moments on an open d shell can be several times too narrow.", "The magnetic orders were compared without spin–orbit coupling, which is strong on Pt, and can change which is lowest.", "r²SCAN+rVV10 can choose the wrong magnetic order, or give one to a crystal that really has none."], "caution": "Some of these results are doubtful; see the notes after them.", "values": {"refractive_index_at_long_wavelengths": 1.94, "electronic_permittivity": 3.75, "refractive_index_at_589_nm": 1.9, "refractive_index_at_589_nm_by_polarisation": {"along a": 1.87, "along b": 1.95, "along c": 1.86}, "birefringence_at_long_wavelengths": 0.078, "birefringence_at_589_nm": 0.086, "abbe_number": null, "onset_of_direct_absorption_at_1_per_μm_eV": 1.74, "onset_above_band_gap_eV": 0.06, "onset_of_direct_absorption_at_10_per_μm_eV": 1.8, "direct_absorption_at_589_nm_per_μm": 0.78, "efficiency_of_an_ideal_solar_cell_0.5_μm_thick_by_direct_absorption_percent": 10.0}, "structure": {"cell": {"a": 5.991, "b": 10.77, "c": 4.542}, "sites": [["Rb", "2a", 0, 0, 0], ["Rb", "4g", 0.3948, 0.234, 0], ["Pt", "2c", 0, 0.5, 0], ["O", "4g", 0.2522, 0.6126, 0]], "relaxed_in": "r²SCAN+rVV10", "starting_structure": "a calculated one from the Open Quantum Materials Database"}, "ground_state": {"method": "r²SCAN+rVV10", "program": "dft", "energy_above_hull_meV_per_atom": 0, "magnetic_order": "antiferromagnetic", "kind_of_order_is_decided_in_this_method": false}, "notes_on_the_results": {"notes": ["Every transition is moved up by 1.35 eV, which makes the least direct gap 1.74 eV, as in HSE06. The band gap in HSE06 is 1.67 eV, and without phonons nothing is absorbed between the two.", "The transition across r²SCAN+rVV10's least direct gap is forbidden or nearly so: its Kane energy 2|p|²/m is under 0.01 eV. The first transition at that point whose mean Kane energy is 1 eV or more lies 2.56 eV higher. But absorption is strong just above that gap, so the transition across the least direct gap doesn't describe the edge.", "The polarisations' onsets lie close together: their spread, from where one reaches 1 per μm to where all do, is 0.03 eV.", "Up to 9 eV, the mean ε₂, smoothed by 0.1 eV, has peaks of 1.0 at 1.8 eV, 6.2 at 4.3 eV and 4.1 at 5.9 eV.", "Light of 589 nm lies above the direct gap, so the index there is the real part of a complex one, which we haven't tested and which can change fast with the wavelength. The mean index rises by 0.4670 from 656 to 486 nm, for an Abbe number of 1.9, which doesn't count, since the crystal absorbs at or near those wavelengths.", "Sunlight (AM1.5G) offers 23.2 mA/cm² above the band gap of 1.67 eV, of which a film 500 nm thick on a mirror, with no reflection at its front, absorbs 8.1 by direct transitions. With only the radiative loss of a perfect absorber with that gap, a film's efficiency would be 10.0%. That is as uncertain as the absorption near the edge.", "The shift exceeds the gap that it corrects, so the strength of the absorption near the edge is uncertain. Where that absorption is strong, the index is uncertain too, even at long wavelengths. In a magnet one shift for all transitions is crude, and those within an ion's own shell, which colour many such crystals, are missing. If p, d or f levels of Pt form a band edge, spin–orbit coupling mixes them, which can brighten a weak or forbidden transition, though not one that parity forbids.", "The order of its spins splits polarisations that the given structure makes alike, so the spread of the onsets is unsure, and the birefringence may owe something to that order.", "HSE06 can hold up moments and open a false gap in a compound of a 4d or 5d metal that is really a metal, as many ruthenates and molybdates are.", "The remaining notes are on the crystal's structure and ground state.", "The magnetic order is undecided, since the lowest states are too close to rank with confidence.", "The gap depends on the order: in r²SCAN+rVV10 and on the same k-points, another state, with a net moment of 1.0 μB per formula unit, has a gap that is 0.12 eV narrower."]}, "run_times": {"this_property": ["HSE06 single point with band energies (24 atoms, 16 k-points, bands at 6 k-points, spin-polarised): 79 s on 32 vCPUs (Intel Xeon).", "r²SCAN+rVV10 single point with independent-particle optics (24 atoms, 72 k-points, 36-point k-mesh for the optics, 241 bands, k·p interpolation between the k-points, spin-polarised): 55 s on 16 vCPUs (AMD EPYC).", "r²SCAN+rVV10 single point with independent-particle optics (24 atoms, 72 k-points, 1 k-point for the optics, 50 empty bands, spin-polarised): 1.7 min on 16 vCPUs (Intel Xeon).", "Together these used 84 vCPU-minutes."]}}